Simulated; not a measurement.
{"formula": "EuCoO3", "space_group": "Pnma", "property": "Mössbauer parameters", "of": {"nucleus": "151Eu"}, "method": {"name": "r²SCAN", "program": "dft", "known_error": "In our tests its isomer shifts missed 26 measured ones by 1.3 mm/s on average, of a range of 14."}, "notes": ["The parameters are for atoms at rest. Velocities are for the γ ray of 21.54 keV. They are calculated without the U, on the structure and in the magnetic order that r²SCAN+U gave. The coupling is eQVzz, for the ground level's tabulated quadrupole moment Q of +903 mb (Stone, IAEA, INDC(NDS)-0833, 2021).", "The isomer shift is against EuF₃, from the density at the nucleus by a straight line that is fitted to the measured shifts of 26 sites. It spreads the shifts of Eu(II) about half as widely again as they are measured. For Eu(III) it has held only in oxides and a fluoride. Beside Cl and Br, r²SCAN left that ion partly divalent, and its shift 4 mm/s too low. We haven't compared this nucleus's calculated couplings with measured ones.", "Spin–orbit coupling is left out, which can move the gradients at and beside Eu. In our tests it moved some heavy elements' by next to nothing, and Bi's in Bi₂Se₃ by over half.", "The gradients are those of the magnetic state, whose order, uneven filling of the orbitals or slight distortion can give a site a gradient or an asymmetry that the structure's symmetry forbids.", "The remaining notes are on the crystal's structure and ground state.", "r²SCAN puts Eu's filled 4f levels too high, which narrows the gap of a compound of divalent Eu or closes it, and its volume can be 5% too small. It also binds trivalent Eu too weakly, by about 0.6 eV for each Eu atom beyond its usual error, in our test against measurement.", "Beside the open 4f shell of trivalent Ce, Eu or Yb, the gap in r²SCAN+U usually opens at the 4f levels, and was 4 to 8 times too narrow in our tests on five oxides.", "r²SCAN+U can choose the wrong magnetic order, or give one to a crystal that really has none."], "caution": "Some of these results are doubtful; see the notes after them.", "values": {"sites": {"Eu": {"isomer_shift_mm_per_s": 0.0, "quadrupole_coupling_mm_per_s": null}}}, "structure": {"cell": {"a": 5.31, "b": 7.557, "c": 5.286}, "sites": [["Eu", "4c", 0.0386, 0.25, 0.4958], ["Co", "4a", 0, 0, 0], ["O", "4c", -0.012, 0.25, 0.93], ["O", "8d", 0.2012, 0.5354, 0.7007]], "relaxed_in": "r²SCAN+U (U = 2.3 eV on Co)", "starting_structure": "a calculated one from the Open Quantum Materials Database"}, "ground_state": {"method": "r²SCAN+U", "program": "dft", "energy_above_hull_meV_per_atom": 5, "magnetic_order": "ferromagnetic"}, "notes_on_the_results": {"notes": ["At Eu the calculation gives a quadrupole coupling eQVzz of −16.91 mm/s, from Vzz = −13.5 at 45° to its shortest bond (to O) and η = 0.85, with Vzz in 10²¹ V/m².", "No quadrupole coupling is given as a value, since the f shell isn't half full, and this calculation can't be relied on for which of its orbitals are filled.", "No hyperfine field is given, since in our tests at Eu and Gd its contact part was 3 to 8 times the whole measured field.", "By the DFT code in r²SCAN the crystal is a metal, with moments of up to 6.02 μB, so these values are of another state than the DFT code's in r²SCAN+U.", "The remaining notes are on the crystal's structure and ground state.", "Its Eu has a moment of about 6 μB, which marks it as trivalent, or nearly so. The real trivalent ion has no moment in its ground state, since its orbital moment, which is left out here, cancels its spin. r²SCAN+U also puts its one empty majority-spin 4f level at or just above the Fermi level, which closes any real gap or makes it far too narrow."]}, "run_times": {"this_property": ["r²SCAN single point (20 atoms, 54 k-points, spin-polarised): 2.1 min on 4 vCPUs (Intel Xeon).", "r²SCAN single point (20 atoms, 420 k-points, spin-polarised): 2.0 min on 16 vCPUs (Intel Xeon).", "r²SCAN single point with electric field gradients, 2 runs (20 atoms, spin-polarised): 2.4 min (420 k-points) and 6.1 min (864 k-points) on 16 vCPUs (Intel Xeon).", "Together these used 3.0 vCPU-hours."]}}